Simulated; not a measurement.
{"formula": "C8H10K4O13", "space_group": "C2", "property": "refractive index and optical absorption", "method": {"name": "r²SCAN+rVV10 by independent particles, moved to HSE06's gap, without excitons, local fields, phonons or spin–orbit coupling", "program": "dft", "known_error": "In our tests on 54 crystals with direct gaps over 1.2 eV, it missed the refractive index measured below the gap by 3% on average, while Abbe numbers were about a quarter too high, and absorption near the edge was often only half the measured."}, "notes": ["The onsets share the error of HSE06's gap. In our tests on 19 crystals other than halides to which it gave over 6 eV, HSE06 missed the measured gap, mostly an edge of absorption, by 0.65 eV on average, and was usually too narrow.", "Coordinates of k are in the reciprocal axes of the conventional cell.", "The remaining notes are on the crystal's structure and ground state.", "The gap in r²SCAN+rVV10 is typically 20 to 30% too narrow, by our tests."], "values": {"refractive_index_at_long_wavelengths": 1.56, "electronic_permittivity": 2.43, "refractive_index_at_589_nm": 1.57, "refractive_index_at_589_nm_by_polarisation": {"perpendicular to the ab plane": 1.54, "along a": 1.57, "along b": 1.6}, "birefringence_at_long_wavelengths": 0.055, "birefringence_at_589_nm": 0.057, "abbe_number": 65, "onset_of_direct_absorption_at_1_per_μm_eV": 6.43, "onset_above_band_gap_eV": 0.11, "onset_of_direct_absorption_at_10_per_μm_eV": 6.7, "direct_absorption_at_589_nm_per_μm": 0, "efficiency_of_an_ideal_solar_cell_0.5_μm_thick_by_direct_absorption_percent": 0.0}, "structure": {"cell": {"a": 15.364, "b": 4.975, "c": 12.489, "beta": 127.84}, "sites": [["K", "4c", 0.1203, 0, 0.3873], ["K", "4c", 0.16, 0.4742, 0.1581], ["H", "4c", 0.0266, 0.9735, 0.9642], ["H", "4c", 0.0163, 0.4726, 0.599], ["H", "4c", 0.1123, 0.9523, 0.6303], ["H", "4c", 0.1424, 0.2594, 0.8114], ["H", "4c", 0.2048, 0.947, 0.0246], ["C", "4c", 0.0582, 0.5706, 0.8336], ["C", "4c", 0.0948, 0.5778, 0.669], ["C", "4c", 0.1417, 0.4799, 0.8114], ["C", "4c", 0.1687, 0.5019, 0.6299], ["O", "2a", 0, 0.0955, 0], ["O", "4c", 0.0379, 0.4811, 0.2478], ["O", "4c", 0.0762, 0.8583, 0.6625], ["O", "4c", 0.0896, 0.7352, 0.9283], ["O", "4c", 0.1816, 0.2556, 0.6205], ["O", "4c", 0.2108, 0.6902, 0.6089], ["O", "4c", 0.2485, 0.5857, 0.9072]], "relaxed_in": "r²SCAN+rVV10", "starting_structure": "a measured one from the Crystallography Open Database"}, "ground_state": {"method": "r²SCAN+rVV10", "program": "dft", "energy_above_hull_meV_per_atom": 124, "magnetic_order": "none"}, "notes_on_the_results": {"notes": ["Every transition is moved up by 1.33 eV, which makes the least direct gap 6.37 eV, as in HSE06. The band gap in HSE06 is 6.32 eV, and without phonons nothing is absorbed between the two.", "The transition across r²SCAN+rVV10's least direct gap, at the zone-boundary point k = (1, 0, −0.5), is forbidden or nearly so: its Kane energy 2|p|²/m is under 0.01 eV. The first transition at that point whose mean Kane energy is 1 eV or more lies 2.08 eV higher.", "Some polarisation reaches 1 per μm at 6.39 eV, and at 6.79 eV all of them do, a spread of 0.40 eV. The first polarisation lies at 25° from a and the last along b, 90° apart.", "Up to 13 eV, the mean ε₂, smoothed, has peaks of 0.37 at 6.7 eV, 2.4 at 7.9 eV, 1.9 at 8.5 eV and 1.9 at 10.8 eV."]}, "run_times": {"this_property": ["HSE06 single point with band energies (35 atoms, 24 k-points, bands at 3 k-points): 44 s on 16 vCPUs (AMD EPYC).", "r²SCAN+rVV10 single point with independent-particle optics, 2 runs (35 atoms, 48 k-points): 30 s (1 k-point for the optics, 59 empty bands) and 16 min (89 empty bands) on 16 vCPUs (AMD EPYC).", "Together these used 4.5 vCPU-hours."]}}